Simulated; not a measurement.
{"formula": "RbSr2IO6", "space_group": "R-3", "property": "refractive index and optical absorption", "method": {"name": "r²SCAN by independent particles, moved to HSE06's gap, without excitons, local fields, phonons or spin–orbit coupling", "program": "dft", "known_error": "In our tests on 54 crystals with direct gaps over 1.2 eV, it missed the refractive index measured below the gap by 3% on average, while Abbe numbers were about a quarter too high, and absorption near the edge was often only half the measured."}, "notes": ["If p, d or f levels of I form a band edge, spin–orbit coupling mixes them, which can brighten a weak or forbidden transition, though not one that parity forbids, and can shrink the spread between polarisations.", "The remaining notes are on the crystal's structure and ground state.", "The gap in r²SCAN is typically 20 to 30% too narrow, by our tests."], "values": {"refractive_index_at_long_wavelengths": 1.74, "electronic_permittivity": 3.03, "refractive_index_at_589_nm": 1.76, "birefringence_at_long_wavelengths": 0.001, "birefringence_at_589_nm": 0.002, "abbe_number": 49, "onset_of_direct_absorption_at_1_per_μm_eV": 5.28, "onset_above_band_gap_eV": 0.72, "onset_of_direct_absorption_at_10_per_μm_eV": 6.09, "direct_absorption_at_589_nm_per_μm": 0, "efficiency_of_an_ideal_solar_cell_0.5_μm_thick_by_direct_absorption_percent": 0.0}, "structure": {"cell": {"a": 6.297, "c": 14.43}, "sites": [["Rb", "3a", 0, 0, 0], ["Sr", "6c", 0, 0, 0.2707], ["I", "3b", 0, 0, 0.5], ["O", "18f", -0.0025, 0.2411, 0.423]], "relaxed_in": "r²SCAN", "starting_structure": "a calculated one from the Alexandria database"}, "ground_state": {"method": "r²SCAN", "program": "dft", "energy_above_hull_meV_per_atom": 32, "magnetic_order": "none"}, "notes_on_the_results": {"notes": ["Every transition is moved up by 1.18 eV, which makes the least direct gap 4.92 eV, as in HSE06. The band gap in HSE06 is 4.56 eV, and without phonons nothing is absorbed between the two.", "The transition across r²SCAN's least direct gap, at Γ, is forbidden or nearly so: its Kane energy 2|p|²/m is under 0.01 eV. The first transition at that point whose mean Kane energy is 1 eV or more lies 0.80 eV higher.", "Direct absorption that is under 1 per μm, but can still matter in a thick piece, begins at the least direct gap of 4.92 eV.", "Some polarisation reaches 1 per μm at 5.25 eV, and at 5.37 eV all of them do, a spread of 0.12 eV. By axis, it is first reached at 5.25 eV across c and 5.37 eV along c.", "Up to 12 eV, the mean ε₂, smoothed by 0.1 eV, has peaks of 2.0 at 6.5 eV and 7.9 at 10.8 eV.", "The onsets share the error of HSE06's gap. In our tests on crystals other than halides to which it gave 4 to 6 eV, HSE06 missed 14 measured band gaps by 0.4 eV on average, nearly always too narrow, and 28 edges of absorption by as much, either way.", "The remaining notes are on the crystal's structure and ground state.", "The crystal lies 32 meV per atom above another structure of this formula, one built by analogy with a form of NaSr₂IO₆, in space group P2_1/c."]}, "run_times": {"this_property": ["HSE06 single point with band energies (10 atoms, 3×3×3 k-mesh, bands at 3 k-points): 11 s on 16 vCPUs (AMD EPYC).", "r²SCAN single point with independent-particle optics (10 atoms, 98 k-points, 86 bands, k·p interpolation between the k-points): 46 s on 4 vCPUs (Intel Xeon).", "r²SCAN single point with independent-particle optics (10 atoms, 98 k-points, 1 k-point for the optics, 30 empty bands): 14 s on 4 vCPUs (Intel Xeon).", "Together these used 6.9 vCPU-minutes."]}}